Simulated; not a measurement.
{"formula": "La0.125Y0.875ScO3", "space_group": "Pnma", "property": "random alloy", "of": {"alloy": "La1-xYxScO3", "x": 0.875}, "method": {"name": "r²SCAN on a special quasirandom cell of 120 atoms, at 0 K and without the entropy of mixing; the gap is HSE06's without spin–orbit coupling, self-consistent on one k-point, plus what a dense mesh adds in the end members, and with degenerate band edges averaged", "program": "The DFT code, and icet 4.0 for the arrangement"}, "notes": ["A point with no name holds a band edge of an end member, and in the alloy may lie on a valley's slope.", "In our tests two codes' mixing energies differed by up to 1.3 meV per atom, which here would be 0.06 eV in the interaction parameter.", "The cell holds only 3 La atoms, so it is a rough stand-in for a random alloy, above all for the bowing.", "Coordinates of k are in the reciprocal axes of the conventional cell."], "structure": {"cell": {"a": 5.726, "b": 7.938, "c": 5.454}, "sites": [[{"La": 0.125, "Y": 0.875}, "4c", 0.0608, 0.25, 0.4808], ["Sc", "4a", 0, 0, 0], ["O", "4c", 0.4462, 0.25, 0.6257], ["O", "8d", 0.1957, 0.5662, 0.6932]], "relaxed_in": "r²SCAN", "starting_structure": "one between the relaxed LaScO3 and YScO3, both begun in the structure of LaScO3, which is a measured one from the Crystallography Open Database"}, "values": {"band_gap_eV": 6.14, "band_gap_with_spin_orbit_eV": 6.14, "gap_type": "direct", "valence_top_at": "Γ", "conduction_bottom_at": "Γ", "gaps_to_the_conduction_edge_at_other_points_eV": {"near k = (0.05, 0.04, 0.25)": 6.28, "zone-boundary point k = (0.5, 0, 0.5)": 6.42}, "bowing_at_this_x_eV": 1.17, "end_members_gaps_in_this_structure_eV": {"LaScO3": 5.85, "YScO3": 6.33}, "mixing_energy_meV_per_atom": 5.4, "interaction_parameter_eV_per_shared_site": 0.245, "formation_energy_eV_per_atom": -3.844, "density_g_per_cm3": 5.04, "volume_Å3_per_atom": 12.39, "volume_above_vegards_law_percent": 0.1}, "ground_state": {"method": "r²SCAN", "program": "dft", "energy_above_hull_meV_per_atom": 19}, "notes_on_the_results": {"notes": ["Among measured and predicted phases the hull is of Y3ScO6 (R-3), Sc2O3 (Ia-3) and LaScO3 (Pnma), and lies 14 meV per atom below the end members in this structure, from which the mixing energy is taken.", "The structure is the supercell's average, in LaScO3's symmetry, and the atoms lie up to 0.19 Å from its sites. A learned potential took the relaxation's first steps, and DFT finished it.", "The formation energy is relative to hcp Y (ferromagnetic in r²SCAN, unlike the real metal; the moments lower that metal by about 40 meV per Y atom), double hcp La, hcp Sc (ferromagnetic in r²SCAN, unlike the real metal; the moments lower that metal by about 40 meV per Sc atom) and O₂ molecules."], "on_the_method": {"known_error": "In our tests on 19 crystals other than halides to which it gave over 6 eV, HSE06 missed the measured gap, mostly an edge of absorption, by 0.65 eV on average, and was usually too narrow."}}, "run_times": {"this_property": ["r²SCAN single point, 2 runs (20 atoms): 14 s (36 k-points, spin-polarised) and 15 s (150 k-points) on 4 vCPUs (AMD EPYC).", "r²SCAN relaxation (20 atoms, 36 k-points, 5 steps): 15 s on 4 vCPUs (AMD EPYC).", "r²SCAN single point with band energies (20 atoms, 36 k-points, bands at 72 k-points): 9 s on 16 vCPUs (AMD EPYC).", "r²SCAN single point with band energies, 2 runs (20 atoms, 36 k-points): 11 s (bands at 15 k-points) and 14 s (bands at 19 k-points) on 4 vCPUs (AMD EPYC).", "The learned potential PET-MAD, first guess at the structure, which DFT may not use (20 atoms): 13 s on 4 vCPUs (Intel Xeon).", "r²SCAN single point, 5 runs (20 atoms): from 13 s (48 k-points) to 20 s (36 k-points, spin-polarised) on 4 vCPUs (AMD EPYC), summing to 86 s.", "r²SCAN relaxation, 2 runs (20 atoms): 15 s (24 k-points, 5 steps) and 17 s (36 k-points, 4 steps) on 4 vCPUs (AMD EPYC).", "r²SCAN relaxation (120 atoms, 2×2×2 k-mesh, 5 steps): 65 s on 16 vCPUs (AMD EPYC).", "r²SCAN single point with band energies, 2 runs: 6 s (20 atoms, 36 k-points, bands at 70 k-points) and 37 s (120 atoms, 1 k-point, bands at 6 k-points) on 16 vCPUs (AMD EPYC).", "r²SCAN single point with band energies, 3 runs (20 atoms, bands at 4 k-points): from 4 s (6 k-points) to 9 s (36 k-points) on 4 vCPUs (AMD EPYC), summing to 17 s.", "The learned potential PET-MAD, relaxations of the shaken end members, with the choice of their supercell (120 atoms): 41 s on 4 vCPUs (Intel Xeon).", "HSE06 single point with band energies, 4 runs (20 atoms, bands at 4 k-points): from 13 s (24 k-points) to 23 s (6 k-points) on 16 vCPUs (AMD EPYC), summing to 73 s.", "icet and the learned potential PET-MAD, search for a special quasirandom structure, and its relaxation to start DFT from (120 atoms): 43 s on 4 vCPUs (Intel Xeon).", "r²SCAN+SOC single point with band energies, 2 runs (20 atoms, 6 k-points, bands at 4 k-points): 19 to 21 s each on 4 vCPUs (AMD EPYC).", "HSE06 single point with unfolded bands (120 atoms, 1 k-point, bands at 3 k-points): 30 min on 16 vCPUs (AMD EPYC).", "Together these used 9.3 vCPU-hours.", "Its runs, timed or not, include those on its pure end members."]}}